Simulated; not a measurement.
{"series": "desorption of a radical, as the crystal changes (reaction: H* → H(g); face: (0001); cover of the other sites: H; other atom's group: H)", "what_changes": "the crystal", "about": "These values are gathered from the members' own records, and the series may have further members that aren't given here. A pair of members is compared in the methods that have both. The methods disagree on it if two put it in opposite orders, each by more than any stated margin, and it's otherwise too close to tell if one is within that margin. Signs are counted likewise. A percentage is null where the mean size is within the margin. Agreement between methods doesn't show that they're right.", "quantities": [{"quantity": "the desorption energy, in eV", "methods_and_checks": ["Plane-wave PAW DFT on slabs in the DFT code, with no zero-point terms. A learned potential proposed the structures, r²SCAN+rVV10 converged them, and any other method is a single point on those. Too few measurements were found to check this sort of step. Against the measured barrier to methyl's desorption from GaAs(001), whose face and coverage needn't be ours, r²SCAN+rVV10 was 0.37 eV too low (19% of its size). On the same structures the error was 0.26 eV (13%) in HSE06-D3(BJ), 0.36 eV (18%) in rev-vdW-DF2, 0.74 eV (38%) in RPBE. RPBE has no dispersion term, so can put a state that dispersion binds, as it does a large adsorbed molecule, far too high. The methods' agreement is therefore also counted without it."], "members": [{"member": "4H-SiC, at a surface Si atom", "r²SCAN+rVV10": 3.92, "HSE06-D3(BJ)": 3.95, "rev-vdW-DF2": 3.99, "RPBE": 3.71, "ωB97M-V": 4.18}, {"member": "AlN, at a surface Al atom, with one top atom in four uncovered", "r²SCAN+rVV10": 3.72, "HSE06-D3(BJ)": 3.74, "rev-vdW-DF2": 3.78, "RPBE": 3.51, "ωB97M-V": 4.03}, {"member": "GaN, at a surface Ga atom, with one top atom in four uncovered", "r²SCAN+rVV10": 3.57, "HSE06-D3(BJ)": 3.58, "rev-vdW-DF2": 3.59, "RPBE": 3.33, "ωB97M-V": 3.74}, {"member": "InN, at a surface In atom, with one top atom in four uncovered", "r²SCAN+rVV10": 2.53, "HSE06-D3(BJ)": 2.52, "rev-vdW-DF2": 2.5, "RPBE": 2.33}], "agreement": {"margin": 0.03, "all methods but RPBE": {"on_each_member's_sign": {"agree": 4, "disagree": 0}, "on_each_pair's_order": {"agree": 6, "disagree": 0}}, "all methods": {"on_each_member's_sign": {"agree": 4, "disagree": 0}, "on_each_pair's_order": {"agree": 6, "disagree": 0}}, "HSE06-D3(BJ) against r²SCAN+rVV10": {"on_each_member's_sign": {"agree": 4, "disagree": 0}, "on_each_pair's_order": {"agree": 6, "disagree": 0}, "mean_difference": 0.0125, "mean_absolute_difference_as_percent_of_the_mean_size": 0.5, "mean_absolute_difference_in_changes_between_members_as_percent_of_their_mean_size": 3.0}, "rev-vdW-DF2 against r²SCAN+rVV10": {"on_each_member's_sign": {"agree": 4, "disagree": 0}, "on_each_pair's_order": {"agree": 6, "disagree": 0}, "mean_difference": 0.03, "mean_absolute_difference_as_percent_of_the_mean_size": 1.3, "mean_absolute_difference_in_changes_between_members_as_percent_of_their_mean_size": 7.9}, "ωB97M-V against r²SCAN+rVV10": {"on_each_member's_sign": {"agree": 3, "disagree": 0}, "on_each_pair's_order": {"agree": 3, "disagree": 0}, "mean_difference": 0.247, "mean_absolute_difference_as_percent_of_the_mean_size": 6.6, "mean_absolute_difference_in_changes_between_members_as_percent_of_their_mean_size": 40.0}, "RPBE against r²SCAN+rVV10": {"on_each_member's_sign": {"agree": 4, "disagree": 0}, "on_each_pair's_order": {"agree": 6, "disagree": 0}, "mean_difference": -0.215, "mean_absolute_difference_as_percent_of_the_mean_size": 6.3, "mean_absolute_difference_in_changes_between_members_as_percent_of_their_mean_size": 2.8}}}]}